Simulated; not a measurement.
{"material": "amorphous SiO₂/largely crystalline HfO₂ with an oxide layer of 75% Zr and 25% Mg", "family": "dipole layers between amorphous silica and largely crystalline hafnia", "design": {"dopant": "Mg", "codopant": "Zr", "share": 75}, "added_cations_1e14_per_cm2": {"Mg": 1.81, "Zr": 5.44}, "method": "Learned potentials made this structure. NEP89 quenched the two films, and PET-MAD relaxed them, and then, with every mass set to 25 u, melted the middle of the stack at 5000 K, held it at 3200 K for 4.5 ps, cooled it to 1400 K in 9 ps and then to 100 K, and relaxed it. r²SCAN at 500 eV (PAW, Γ point, dipole correction) then relaxed it for up to 12 steps, towards 0.12 eV/Å. Atoms tagged 0 stayed where the potentials put them, and those tagged 2 moved as one body. The undoped stacks' and crystalline oxides' values were calculated beforehand in the DFT code, with the same PAW files. A threshold shift is the vacuum step of a blank, which is the same stack with a layer of HfO₂, less this stack's.", "check_against_measurements": "This method missed its check: for six elements, differences between mean shifts were 0.32 V off, where 0.25 was allowed and predicting no change gives 0.44. That supports a large change's direction, and not its size. The other quantities are unchecked. No measured shift was compared for Zr.", "limits": "There is no silicon channel, gate metal or fixed charge, and the layer was put at the interface by hand. The potentials have no explicit long-range electrostatics. PET-MAD's energies favour large dipoles more than r²SCAN's do, so it probably exaggerates differences between layers. The slab's free faces can set its gap. The melt's height is fixed by an assumed volume for each oxide, which the added thickness mostly repeats.", "note": "This is one small glass. Its step scatters from glass to glass by 0.6 to 1.2 V, depending on the layer, so only the mean of many is a prediction. A state's shares are as the DFT code divides it among the atoms, and another division would give other shares.", "zero_of_the_shifts": "The blank only adds HfO₂ to HfO₂, which should shift nothing, yet its vacuum step lies 0.26 ± 0.05 V from that of the stack with no layer, for an unknown cause. So the zero of these shifts is unsure by about that much, and those from the blank were mostly more negative than the measured ones. This layer's mean shift is negative from the blank and positive from the stack with no layer, so the calculation doesn't show which way it moves a threshold.", "threshold_shift_of_all_cells_V": {"mean": -0.092, "standard_error": 0.061, "cells": 128, "mean_from_the_stack_with_no_layer": 0.173}, "r2SCAN": {"vacuum_step_hafnia_less_silica_eV": -0.173, "slab_gap_eV": 4.007, "highest_filled_state_shares": {"O": 0.95, "Si": 0.0, "Hf": 0.05, "Zr": 0.0, "Mg": 0.0}, "lowest_empty_state_shares": {"O": 0.36, "Si": 0.02, "Hf": 0.03, "Zr": 0.58, "Mg": 0.01}, "threshold_shift_V": -0.595, "largest_force_left_eV_per_angstrom": 0.217, "dopants": {"Mg": {"effective_coordination_number": 4.87, "oxygen_bond_angstrom": 2.071, "share_of_its_oxygens_on_Si": 0.2, "share_of_its_oxygens_on_Hf": 0.9}, "Zr": {"effective_coordination_number": 4.68, "oxygen_bond_angstrom": 2.049, "share_of_its_oxygens_on_Si": 0.43, "share_of_its_oxygens_on_Hf": 0.48}}, "Si_O_Si_bridges": 43, "oxygens_on_one_Si": 10, "O_O_bonds": 0}, "structure_from_the_learned_potentials": {"cell_angstrom": [10.5, 10.5, 29.0], "elements": "O Si Si O O Si Si O O Si O O O O O O Si Si O O O O O Si O O O O O Si O O Si Si Si O O O O O Si O Si O O Si O Si O O O O O O Si Si Si O Si O Si O O O O O Si Si Si O O O O O Hf O O O O O Hf O Hf O Hf O O O O Hf O O O O O Hf O Hf Hf O Hf O O Hf Hf O O O O Hf O O Hf O O Hf Hf O Hf Hf O Hf Hf O O O Hf O O O O Hf O Hf O O Hf Hf O O O O O O O Zr O Mg O Zr O O Mg O O O Zr O Zr Zr Zr O O O O O", "tags": "1000100101101101111100110000111110100111001011001001100111001011001001112222122121212212112222211222212112121122122112121111112121122112221111111111111111111111111111", "positions_angstrom": [[10.313, 5.587, 11.348], [0.858, 0.258, 6.7], [0.683, 7.931, 6.352], [0.767, 7.976, 7.982], [9.996, 3.282, 12.81], [5.648, 7.048, 6.606], [1.409, 3.101, 6.765], [5.308, 3.48, 13.811], [6.904, 7.275, 5.554], [3.085, 0.191, 14.061], [10.301, 9.158, 12.986], [8.52, 2.298, 8.227], [2.335, 1.501, 10.317], [6.38, 10.404, 12.141], [2.857, 6.079, 8.071], [2.72, 0.124, 12.474], [0.92, 5.411, 14.61], [7.641, 0.908, 12.039], [8.58, 7.769, 11.613], [2.127, 9.294, 10.201], [10.346, 3.455, 6.506], [1.143, 9.414, 5.818], [4.564, 10.12, 14.316], [9.537, 9.094, 11.56], [4.306, 6.373, 5.95], [8.108, 4.556, 7.006], [7.948, 8.412, 7.639], [8.141, 2.042, 5.754], [8.838, 0.036, 11.436], [7.927, 2.806, 9.643], [8.094, 4.956, 11.956], [2.216, 6.176, 10.618], [4.878, 6.905, 11.763], [8.178, 8.204, 6.018], [5.547, 9.713, 10.953], [1.36, 10.481, 8.222], [1.685, 6.778, 5.824], [3.537, 4.015, 9.638], [6.478, 9.305, 9.677], [2.118, 6.211, 15.37], [8.206, 0.493, 6.308], [6.148, 6.028, 7.754], [9.522, 4.192, 11.608], [6.993, 0.261, 7.402], [0.573, 3.932, 15.279], [2.857, 0.09, 10.864], [1.627, 2.932, 8.352], [8.802, 3.104, 6.831], [10.159, 8.994, 10.065], [5.395, 8.51, 7.336], [6.852, 3.969, 9.257], [9.303, 3.402, 10.247], [4.625, 6.308, 10.258], [9.749, 0.4, 6.822], [2.838, 5.842, 6.478], [2.263, 2.996, 9.816], [7.904, 6.422, 11.091], [6.455, 6.504, 11.866], [6.639, 9.308, 8.071], [1.596, 1.596, 6.132], [1.371, 5.23, 11.585], [2.412, 4.269, 6.192], [4.758, 8.49, 11.656], [7.249, 1.925, 10.803], [9.667, 7.594, 5.828], [8.064, 9.692, 5.313], [3.341, 5.636, 9.558], [0.899, 9.18, 9.073], [7.376, 5.182, 8.323], [8.066, 6.147, 9.503], [7.714, 8.917, 15.195], [1.426, 3.72, 10.995], [4.573, 6.49, 21.876], [4.243, 8.24, 23.687], [3.094, 9.99, 23.261], [7.052, 4.74, 23.64], [5.991, 6.525, 18.222], [9.496, 8.243, 23.684], [7.094, 9.993, 21.681], [0.681, 4.664, 19.986], [0.431, 1.24, 22.154], [4.781, 8.153, 16.207], [5.687, 4.739, 22.162], [8.738, 6.142, 17.25], [3.097, 2.99, 23.258], [1.8, 4.745, 23.637], [2.954, 1.735, 14.688], [7.1, 6.484, 21.679], [5.811, 3.069, 18.069], [7.377, 9.896, 19.54], [4.57, 2.99, 21.868], [4.569, 9.993, 21.876], [9.822, 6.494, 21.871], [1.798, 1.24, 23.627], [9.495, 4.745, 23.687], [2.147, 9.988, 19.552], [3.458, 6.53, 17.881], [8.35, 6.49, 23.264], [5.685, 1.242, 22.166], [9.493, 1.236, 23.682], [8.349, 2.991, 23.269], [6.091, 9.832, 17.866], [1.845, 2.994, 21.674], [2.032, 2.963, 19.56], [4.85, 4.909, 18.326], [7.101, 2.991, 21.683], [3.591, 9.966, 18.062], [9.821, 2.994, 21.879], [0.675, 1.274, 20.021], [9.854, 1.24, 18.422], [9.815, 9.99, 21.866], [7.054, 8.24, 23.633], [9.849, 4.71, 18.308], [1.845, 9.987, 21.674], [1.849, 6.49, 21.674], [7.293, 3.038, 19.529], [8.495, 6.974, 15.526], [4.24, 1.245, 23.687], [4.704, 8.174, 18.41], [3.097, 6.489, 23.262], [5.917, 4.632, 20.063], [4.741, 1.157, 18.27], [2.06, 6.456, 19.503], [8.458, 8.119, 19.499], [8.454, 4.77, 19.656], [3.232, 1.342, 19.698], [0.436, 4.744, 22.16], [3.188, 8.175, 19.801], [1.802, 8.242, 23.631], [0.744, 2.937, 17.964], [0.716, 8.304, 19.986], [8.348, 9.99, 23.263], [7.051, 1.244, 23.642], [10.025, 8.347, 18.286], [7.966, 4.137, 14.801], [4.242, 4.736, 23.681], [0.435, 8.244, 22.156], [5.683, 8.241, 22.162], [10.298, 1.212, 15.6], [5.946, 1.165, 19.917], [3.201, 4.624, 19.515], [8.448, 1.265, 19.85], [5.896, 8.438, 20.053], [0.568, 6.479, 18.171], [5.631, 1.216, 16.211], [5.985, 9.716, 15.709], [4.626, 4.749, 16.151], [7.318, 6.471, 19.714], [0.772, 10.075, 18.067], [4.58, 2.732, 15.531], [1.653, 5.224, 13.144], [4.404, 0.164, 10.378], [1.567, 2.376, 16.185], [8.727, 2.931, 17.893], [10.06, 8.318, 16.168], [10.005, 6.196, 14.458], [9.294, 2.747, 14.557], [8.776, 10.091, 17.976], [10.497, 9.747, 14.907], [4.073, 6.491, 15.356], [6.575, 4.927, 13.603], [6.58, 6.42, 14.859], [4.362, 6.319, 13.187], [8.02, 1.526, 13.475], [1.935, 9.837, 14.843], [3.336, 2.5, 17.261]]}, "structure_after_r2SCAN": {"cell_angstrom": [10.5, 10.5, 29.0], "elements": "O Si Si O O Si Si O O Si O O O O O O Si Si O O O O O Si O O O O O Si O O Si Si Si O O O O O Si O Si O O Si O Si O O O O O O Si Si Si O Si O Si O O O O O Si Si Si O O O O O Hf O O O O O Hf O Hf O Hf O O O O Hf O O O O O Hf O Hf Hf O Hf O O Hf Hf O O O O Hf O O Hf O O Hf Hf O Hf Hf O Hf Hf O O O Hf O O O O Hf O Hf O O Hf Hf O O O O O O O Zr O Mg O Zr O O Mg O O O Zr O Zr Zr Zr O O O O O", "tags": "1000100101101101111100110000111110100111001011001001100111001011001001112222122121212212112222211222212112121122122112121111112121122112221111111111111111111111111111", "positions_angstrom": [[10.386, 5.402, 11.323], [0.858, 0.258, 6.7], [0.683, 7.931, 6.352], [0.767, 7.976, 7.982], [9.865, 3.329, 13.039], [5.648, 7.048, 6.606], [1.409, 3.101, 6.765], [5.397, 3.386, 13.198], [6.904, 7.275, 5.554], [3.052, 0.36, 13.784], [10.541, 9.094, 12.816], [8.52, 2.298, 8.227], [2.515, 1.406, 10.033], [6.499, 10.285, 12.164], [2.857, 6.079, 8.071], [2.601, 0.162, 12.249], [0.87, 5.571, 14.414], [7.668, 0.916, 12.078], [8.659, 7.781, 11.555], [2.2, 9.204, 10.098], [10.346, 3.455, 6.506], [1.143, 9.414, 5.818], [4.597, 10.496, 13.941], [9.6, 9.122, 11.532], [4.306, 6.373, 5.95], [8.108, 4.556, 7.006], [7.948, 8.412, 7.639], [8.141, 2.042, 5.754], [8.938, 0.091, 11.569], [7.906, 2.774, 9.665], [8.09, 5.045, 11.958], [2.259, 6.019, 10.643], [4.888, 6.925, 11.571], [8.178, 8.204, 6.018], [5.623, 9.685, 10.956], [1.36, 10.481, 8.222], [1.685, 6.778, 5.824], [3.621, 3.985, 9.562], [6.548, 9.262, 9.681], [2.022, 6.555, 14.993], [8.206, 0.493, 6.308], [6.148, 6.028, 7.754], [9.457, 4.143, 11.754], [6.993, 0.261, 7.402], [0.482, 4.296, 15.394], [2.937, 0.031, 10.698], [1.627, 2.932, 8.352], [8.802, 3.104, 6.831], [10.129, 9.116, 10.004], [5.395, 8.51, 7.336], [6.852, 3.969, 9.257], [9.237, 3.289, 10.416], [4.612, 6.414, 10.058], [9.749, 0.4, 6.822], [2.838, 5.842, 6.478], [2.376, 2.935, 9.753], [7.968, 6.449, 11.02], [6.463, 6.574, 11.611], [6.639, 9.308, 8.071], [1.596, 1.596, 6.132], [1.428, 5.016, 11.57], [2.412, 4.269, 6.192], [4.748, 8.508, 11.63], [7.208, 1.818, 10.767], [9.667, 7.594, 5.828], [8.064, 9.692, 5.313], [3.35, 5.59, 9.519], [0.899, 9.18, 9.073], [7.376, 5.182, 8.323], [8.163, 6.122, 9.442], [8.095, 9.207, 14.728], [1.563, 3.51, 11.017], [4.905, 6.521, 21.241], [4.575, 8.271, 23.052], [3.427, 10.021, 22.626], [7.384, 4.771, 23.006], [6.25, 6.574, 17.586], [9.828, 8.274, 23.05], [7.427, 10.025, 21.047], [1.029, 4.722, 19.355], [0.763, 1.271, 21.52], [4.939, 8.347, 15.578], [6.02, 4.77, 21.528], [9.003, 6.389, 16.886], [3.43, 3.021, 22.624], [2.132, 4.777, 23.002], [2.904, 1.955, 14.255], [7.433, 6.515, 21.045], [6.138, 3.126, 17.462], [7.685, 9.942, 18.915], [4.903, 3.021, 21.233], [4.901, 10.024, 21.242], [10.154, 6.525, 21.237], [2.13, 1.271, 22.992], [9.828, 4.777, 23.053], [2.441, 10.031, 18.933], [3.737, 6.554, 17.17], [8.683, 6.522, 22.63], [6.018, 1.274, 21.531], [9.826, 1.267, 23.048], [8.681, 3.022, 22.635], [6.396, 9.883, 17.209], [2.177, 3.025, 21.04], [2.388, 3.002, 18.961], [5.173, 4.909, 17.694], [7.433, 3.022, 21.048], [3.887, 10.058, 17.474], [10.153, 3.025, 21.244], [1.023, 1.256, 19.383], [10.202, 1.212, 17.741], [10.147, 10.022, 21.231], [7.386, 8.271, 22.998], [10.255, 4.762, 17.621], [2.177, 10.018, 21.039], [2.182, 6.521, 21.04], [7.617, 3.075, 18.894], [8.616, 7.174, 15.12], [4.572, 1.276, 23.052], [5.031, 8.264, 17.777], [3.43, 6.52, 22.628], [6.261, 4.69, 19.414], [5.034, 1.233, 17.707], [2.38, 6.485, 18.927], [8.748, 8.174, 19.021], [8.822, 4.696, 18.962], [3.565, 1.384, 19.147], [0.768, 4.776, 21.525], [3.511, 8.191, 19.131], [2.134, 8.273, 22.997], [0.996, 2.956, 17.494], [1.053, 8.293, 19.387], [8.681, 10.021, 22.628], [7.384, 1.276, 23.007], [10.282, 8.289, 17.77], [7.677, 4.227, 14.723], [4.574, 4.767, 23.047], [0.767, 8.275, 21.522], [6.016, 8.273, 21.528], [10.457, 1.339, 15.442], [6.274, 1.202, 19.297], [3.551, 4.705, 18.91], [8.773, 1.346, 19.13], [6.185, 8.534, 19.404], [0.927, 6.486, 17.564], [5.881, 1.328, 15.693], [6.208, 9.877, 15.075], [4.884, 4.835, 15.385], [7.681, 6.442, 19.042], [1.049, 10.041, 17.472], [4.717, 2.74, 14.906], [1.712, 4.982, 13.133], [4.515, 0.14, 10.344], [1.676, 2.589, 15.688], [8.968, 2.937, 16.994], [10.352, 8.27, 15.694], [9.958, 6.231, 13.998], [9.006, 2.826, 14.818], [9.076, 10.05, 17.362], [10.538, 9.876, 14.671], [3.975, 6.661, 15.088], [6.414, 5.083, 13.463], [6.788, 6.763, 14.431], [4.395, 6.245, 12.945], [7.909, 1.525, 13.549], [2.007, 10.015, 14.66], [3.6, 2.698, 16.799]]}, "run_times": ["melt and quench of 2 cells with the learned potential PET-MAD, 64 runs (166 atoms): 2,265 to 5,915 s each on 4 vCPUs (AMD EPYC, Intel Xeon).", "r²SCAN relaxation, 128 runs (166 atoms): 116 to 1,186 s each on 16 vCPUs (AMD EPYC, Intel Xeon).", "HSE06 single point, 4 runs (166 atoms): 663 to 795 s each on 16 vCPUs (AMD EPYC, Intel Xeon)."]}